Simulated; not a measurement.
{"formula": "Hf2ON2", "space_group": "C2/m", "property": "spin–orbit splittings at the band edges", "method": {"name": "r²SCAN with spin–orbit coupling", "program": "dft", "known_error": "In our tests on 11 semiconductors with no atom heavier than tellurium, r²SCAN's split-off energies were typically 5% under the measured ones (in Carrier and Wei, arXiv:cond-mat/0403409), while its gaps are usually too narrow, and its spin splittings have had only one test against measurement (Sakano et al., arXiv:1205.3005)."}, "notes": ["The bands, and so the gap, were made self-consistent with spin–orbit coupling, with no atom moved.", "The crystal has an inversion, which with time reversal keeps every level twofold, so no band's spins are split.", "Coordinates of k are in the reciprocal axes of the conventional cell.", "The remaining notes are on the crystal's structure and ground state.", "The gap in r²SCAN is typically 20 to 30% too narrow, by our tests."], "values": {"r²SCAN_gap_without_the_coupling_eV": 2.39, "r²SCAN_gap_with_the_coupling_eV": 2.39, "valence_top_at": "near k = (0, 0, 0.21)", "conduction_bottom_at": "near k = (1, 0, −0.08)", "valence_spin_splitting_meV": 0, "valence_spin_splitting_coefficient_α_eV_Å": 0, "conduction_spin_splitting_meV": 0, "conduction_spin_splitting_coefficient_α_eV_Å": 0}, "structure": {"cell": {"a": 13.641, "b": 3.25, "c": 8.151, "beta": 100.35}, "sites": [["Hf", "4i", 0.13, 0, 0.4746], ["Hf", "4i", 0.1951, 0, 0.1313], ["Hf", "4i", 0.4689, 0, 0.1918], ["O", "2a", 0, 0, 0], ["O", "4i", 0.2889, 0, 0.3828], ["N", "4i", 0.0366, 0, 0.6568], ["N", "4i", 0.328, 0, 0.0362], ["N", "4i", 0.3741, 0, 0.7147]], "relaxed_in": "r²SCAN", "starting_structure": "a calculated one from the Materials Project"}, "ground_state": {"method": "r²SCAN", "program": "dft", "energy_above_hull_meV_per_atom": 70, "magnetic_order": "none"}, "notes_on_the_results": {"notes": ["Without the coupling, neither edge is a threefold level that lies clear of the other bands, so no split-off energy is given.", "The remaining notes are on the crystal's structure and ground state.", "The crystal lies 70 meV per atom above another structure of this formula, one from the Materials Project in space group P1."]}, "run_times": {"this_property": ["r²SCAN+SOC single point with band energies (15 atoms, 60 k-points, with a search for the band edges over many further k-points): 21 s on 16 vCPUs (AMD EPYC)."]}}